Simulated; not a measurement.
{"formula": "BaPbSnBr6", "space_group": "P4_2nm", "property": "Bader charges", "method": {"name": "r²SCAN+rVV10, with Bader's analysis of the density", "program": "our DFT code", "known_error": "In our tests on over 100 crystals, our DFT code's and VASP's mean charges of an element differed by 0.01 e in the median, and by about 0.3 e at most, in perchlorates, where our DFT code's match a calculation with all the electrons."}, "notes": ["A Bader charge is not an oxidation state: in a salt it's usually smaller, and in an alloy it also counts how the atoms share the space.", "Our own script averages the atoms' charges, and gives any maximum of the density on a bond between two like atoms of a non-metal or metalloid to those atoms.", "The values leave out spin–orbit coupling.", "The remaining notes are on the crystal's structure and ground state.", "Without spin–orbit coupling, the gap in r²SCAN+rVV10 of a halide of Tl or Pb is typically about 10% too narrow.", "With spin–orbit coupling a gap in r²SCAN+rVV10 is usually too narrow, so it needn't be nearer the real one than the gap without."], "values": {"mean_charges_e": {"Ba": 1.57, "Pb": 1.23, "Sn": 1.24, "Br": -0.67}, "mean_basin_volumes_Å3": {"Ba": 28.7, "Pb": 25.6, "Sn": 23.6, "Br": 43.6}}, "structure": {"cell": {"a": 7.14, "c": 13.917}, "sites": [["Ba", "2a", 0, 0, 0], ["Pb", "2a", 0, 0, 0.332], ["Sn", "2a", 0, 0, 0.6676], ["Br", "4c", 0.1871, 0.1871, 0.5024], ["Br", "4c", 0.2016, 0.2016, 0.8218], ["Br", "4c", 0.2063, 0.2063, 0.1757]], "relaxed_in": "r²SCAN+rVV10", "starting_structure": "a calculated one from the Alexandria database"}, "ground_state": {"method": "r²SCAN+rVV10", "program": "our DFT code", "energy_above_hull_meV_per_atom": 92, "magnetic_order": "none"}, "notes_on_the_results": {"notes": ["The basins leave out 4% of the cell, where the density is under 0.001 electrons per bohr³."]}, "run_times": {"this_property": ["Our DFT code, r²SCAN+rVV10 single point with Bader charges (18 atoms, 64 k-points): 77 s on 4 vCPUs (Intel Xeon)."]}}